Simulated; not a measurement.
{"formula": "Pb4FeSb6S14", "space_group": "P2_1/c", "property": "relaxed structure and ground state", "method": {"name": "revPBE+D3", "program": "dft", "in_general": "The crystal is relaxed with density functional theory in a plane-wave PAW code, using revPBE+D3, with spin. That is revPBE, a GGA functional, with the D3(BJ) correction for dispersion forces. DFT starts from a learned potential's guess (PET-MAD or PET-OMat) where that lies near the starting structure, and from the starting structure too where the guess goes far. A few collinear magnetic orders are tried wherever a moment survives, and the relaxation keeps the starting symmetry unless such an order lowers it. All this is at 0 K, for perfectly ordered crystals, without zero-point energy, spin–orbit coupling or a Hubbard U.", "caveats": ["Spin–orbit coupling, which is left out, may narrow or close this gap. In our tests on 186 insulators with lead, pooled over methods from PBE and r²SCAN to hybrids and G₀W₀, it took 0.3 eV off the gap in the median, and up to 1.4."]}, "caution": "Some of these results are doubtful; see the notes after them.", "structure": {"cell": {"a": 3.937, "b": 18.707, "c": 15.5, "beta": 91.82}, "sites": [["Pb", "4e", 0.0283, 0.1409, 0.1778], ["Pb", "4e", 0.0439, 0.2395, 0.4234], ["Fe", "2a", 0, 0, 0], ["Sb", "4e", 0.4017, 0.6551, 0.8686], ["Sb", "4e", 0.4011, 0.5445, 0.1013], ["Sb", "4e", 0.4336, 0.0679, 0.8161], ["S", "4e", 0.0072, 0.6042, 0.5774], ["S", "4e", 0.02, 0.0018, 0.2853], ["S", "4e", 0.0426, 0.099, 0.5068], ["S", "4e", 0.0754, 0.2012, 0.728], ["S", "4e", 0.4458, 0.7294, 0.4455], ["S", "4e", 0.4616, 0.6583, 0.1822], ["S", "4e", 0.4841, 0.5426, 0.4057]], "relaxed_in": "revPBE+D3", "starting_structure": "a measured one from the Crystallography Open Database", "before_relaxation": {"space_group": "P2_1/c", "cell": {"a": 4.024, "b": 19.074, "c": 15.737, "beta": 91.89}, "sites": [["Pb", "4e", 0.0362, 0.1406, 0.1823], ["Pb", "4e", 0.0585, 0.2398, 0.4253], ["Fe", "2a", 0, 0, 0], ["Sb", "4e", 0.3814, 0.6591, 0.87], ["Sb", "4e", 0.3819, 0.5488, 0.1042], ["Sb", "4e", 0.4109, 0.0633, 0.8198], ["S", "4e", 0.0126, 0.6063, 0.5812], ["S", "4e", 0.031, 0.0038, 0.2859], ["S", "4e", 0.0452, 0.1021, 0.503], ["S", "4e", 0.077, 0.2036, 0.7243], ["S", "4e", 0.4301, 0.7309, 0.4479], ["S", "4e", 0.4492, 0.6591, 0.1826], ["S", "4e", 0.4767, 0.5437, 0.4042]]}}, "values": {"volume_Å3_per_atom": 22.82, "density_g_per_cm3": 6.01, "formation_energy_eV_per_atom": -0.452, "band_gap_eV": 0.34, "least_direct_gap_eV": 0.35, "magnetic_order": "antiferromagnetic", "net_spin_moment_μB_per_formula_unit": 0.0, "largest_atomic_spin_moment_μB": 3.01}, "measured": ["Measured at an unlisted temperature: a = 4.024 Å, b = 19.074 Å, c = 15.737 Å and β = 91.89° (Léone et al., Solid State Sciences, 2003; COD 9012800). The relaxed volume is 5.5% smaller. In the measured cell, the relaxed fractional coordinates put every atom within 0.15 Å of its measured place."], "notes_on_the_results": {"notes": ["Relaxed Pb₄FeSb₆S₁₄: space group P2_1/c, 50 atoms in the primitive cell, 22.82 Å³ per atom, 6.01 g/cm³", "Neighbours: Pb1 has 8 S at 2.93 to 3.31 Å. Pb2 has 7 S at 2.87 to 3.23 Å. Fe has 6 S (2 at 2.29, 2 at 2.57 and 2 at 2.59 Å, the nearest two 180° apart) [FeS₆ octahedron, uneven bonds, angles 80 to 100°]. Sb1 has 5 S at 2.47 to 3.06 Å [SbS₅ square pyramid; 1 more S at 3.52 Å]. Sb2 has 5 S (3 at 2.48 to 2.59 and 2 at 2.94 to 2.98 Å) [1 more S at 3.35 Å]. Sb3 has 6 S at 2.49 to 3.16 Å. S1 has 1 Fe at 2.29 Å, 2 Sb at 2.53 and 2.79 Å and 1 Pb at 2.93 Å. S2 has 4 Sb at 2.58 to 3.00 Å and 1 Pb at 3.09 Å. S3 has 4 Sb at 2.59 to 3.06 Å and 1 Pb at 2.93 Å. S4 has 3 Sb (1 at 2.52, 1 at 2.72 and 1 at 3.16 Å, the nearest two 97° apart) and 2 Pb at 3.06 and 3.23 Å. S5 and S6 have 1 Sb at 2.47 to 2.48 Å and 4 Pb at 2.87 to 3.31 Å. S7 has 1 Sb at 2.49 Å, 2 Fe at 2.57 and 2.59 Å and 2 Pb at 2.98 and 2.99 Å. The shortest Sb–Sb distance is 3.38 Å, Fe–Sb 3.60 Å, Pb–Fe 3.81 Å, Pb–Pb 3.94 Å and Fe–Fe 3.94 Å.", "DFT ends in this structure both from the starting structure and from a learned potential's guess.", "Formation energy: −0.452 eV per atom, from fcc Pb (space group Fm-3m), ferromagnetic bcc Fe (space group Im-3m), rhombohedral Sb (space group R-3m) and orthorhombic S₈ (space group Fddd).", "D3's coefficients for Fe aren't steady in this crystal. As its lengths go from 85% to 102%, their change moves D3's energy by 24 meV per atom, by the program s-dftd3. In our tests of HSE06+D3, crystals in which it moved by over 8 meV per atom typically came out 2% larger in volume than in r²SCAN+rVV10, and others 3% smaller. So this cell and its energy may be false.", "Magnetism: antiferromagnetic, with no net moment. Spins are opposed in all of the Fe–Fe pairs at 3.94 Å. The spins form (1 0 −1) layers 1.9 Å apart, two up and two down. The moments within atomic spheres, whose radii are about 0.4 of each atom's shortest bond and so grow with it, are Fe ±3.01 μB.", "This is the lowest state found from seven collinear starts. On the structure relaxed from parallel spins, rougher runs with fewer k-points give the states these energies in meV per Fe, by the share of Fe–Fe pairs that are opposed: this order (all at 3.93 Å and half at 12.17 Å), −87; all at 3.93 Å and none at 12.17 Å, −86; all at 3.93 Å and all at 12.17 Å, −85; none at 3.93 Å and all at 12.17 Å, −2.5; parallel, 0. With each relaxed and with the full k-points, this state lies 95 meV per Fe below parallel spins. The list leaves out further states, from −2.0 up.", "Band gap (revPBE+D3): 0.34 eV, indirect. The least direct gap is 0.35 eV. That is in the zone of the magnetic cell, which is twice as large as the crystal's primitive cell and folds its bands. Spin–orbit coupling, which is left out, may narrow or close this gap. In our tests on 186 insulators with lead, pooled over methods from PBE and r²SCAN to hybrids and G₀W₀, it took 0.3 eV off the gap in the median, and up to 1.4."], "on_the_method": {"caveats": ["D3's coefficients for Fe aren't steady in this crystal. As its lengths go from 85% to 102%, their change moves D3's energy by 24 meV per atom, by the program s-dftd3. In our tests of HSE06+D3, crystals in which it moved by over 8 meV per atom typically came out 2% larger in volume than in r²SCAN+rVV10, and others 3% smaller. So this cell and its energy may be false.", "D3's coefficients change steeply with this crystal's size, which may have given it a false cell, energy, modulus or magnetic order."]}}, "run_times": {"this_calculation": ["The learned potential PET-OMat, first guess at the structure, which DFT may not use (50 atoms): 16 s on 4 vCPUs (AMD EPYC).", "revPBE+D3 single point, 16 runs (spin-polarised): from 15 s (50 atoms, 14 k-points, light settings) to 2.4 min (50 atoms, 48 k-points) on 16 vCPUs, summing to 14 min.", "revPBE+D3 single point (50 atoms, 10 k-points, light settings): 51 s on 4 vCPUs (Intel Xeon).", "revPBE+D3 relaxation, 6 runs: from 51 s (50 atoms, 16 k-points, 7 steps) to 3.4 min (100 atoms, 12 k-points, spin-polarised, 8 steps) on 16 vCPUs, summing to 11 min.", "revPBE+D3 single point with band energies, 3 runs (100 atoms, 16 k-points, spin-polarised): from 6.4 min (bands at 26 k-points) to 9.0 min (bands at 20 k-points) on 16 vCPUs (Intel Xeon), summing to 23 min.", "s-dftd3, D3 dispersion energies at several volumes (50 atoms): 1 s on 4 vCPUs (AMD EPYC).", "Together these used 13 vCPU-hours."]}}